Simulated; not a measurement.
{"formula": "GdPd2Si", "space_group": "Pnma", "property": "magnetic moments under pressure", "method": {"name": "r²SCAN, from cells of slightly less and more volume with the shape and atoms relaxed, at 0 K", "program": "dft", "known_error": "In our tests of r²SCAN on three strongly magnetic metals, the net moment's fall with pressure was within 12% of the measured one in two of them, but three times too small in YFe₂, and in 29 crystals whose d ln m/d ln V was 1 or more, another meta-GGA found no magnetic order in half, and typically differed by a factor of two in the rest."}, "notes": ["The remaining notes are on the crystal's structure and ground state.", "r²SCAN can choose the wrong magnetic order in a metal."], "caution": "The crystal's structure or ground state is in some doubt; see the notes after the results.", "values": {"log_moment_slope_with_log_volume": 0.01, "hydrostatic_bulk_modulus_GPa": 131}, "structure": {"cell": {"a": 7.427, "b": 6.907, "c": 5.554}, "sites": [["Gd", "4c", 0.0312, 0.25, 0.1439], ["Pd", "8d", 0.1752, 0.0519, 0.5939], ["Si", "4c", 0.3766, 0.25, 0.8539]], "relaxed_in": "r²SCAN", "starting_structure": "a calculated one from the Open Quantum Materials Database"}, "ground_state": {"method": "r²SCAN", "program": "dft", "energy_above_hull_meV_per_atom": 0, "magnetic_order": "ferromagnetic", "kind_of_order_is_decided_in_this_method": false}, "notes_on_the_results": {"notes": ["With 2% less and more volume (steps of 0.02 in ln V), and the shape and atoms relaxed, in the same magnetic order, the pressure changes by +2.74 and −2.49 GPa, which is a bulk modulus of 131 GPa. Each 1% of volume changes a by 0.37%, b by 0.23% and c by 0.40%.", "The integral of the spin density's size, which is 1.85 μB per atom, changes by −0.02% when squeezed and by +0.02% when stretched, so d ln m/d ln V is 0.01. The net moment changes by +0.002 and −0.002 μB per formula unit.", "The remaining notes are on the crystal's structure and ground state.", "The magnetic order is undecided, since the lowest states are too close to rank with confidence."]}, "run_times": {"this_property": ["r²SCAN relaxation in a fixed cell, 6 runs (16 atoms, 336 k-points, spin-polarised): from 75 s (2 steps) to 3.0 min (3 steps) on 16 vCPUs (Intel Xeon), summing to 12 min."]}}